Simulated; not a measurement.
{"formula": "Y2RhGeSi", "space_group": "C2/m", "property": "relaxed structure and formation energy", "method": {"name": "r²SCAN", "program": "dft", "known_error": "On alloys and other crystals with few anions or none in our tests, it missed measured formation enthalpies by 0.05 eV per atom and volumes by 1.5% on average. Its competing phases and elements may have used any of our builds. Put on one zero, their energies agreed within 0.13 meV per atom in nine of ten, but about one magnetic run in fifty ended in another state."}, "notes": ["A learned potential took the relaxation's first steps, and DFT finished it. No distortion of lower symmetry was looked for, except any that an order of spins or orbitals brings, so the crystal may be unstable against one.", "The hull is built from a list of measured and predicted phases of these elements, in the same method. Most of those were relaxed by a learned potential and then loosely by DFT, which in a few left the potential's cell as it was.", "In our tests the cohesive energies of 22 transition metals missed by 0.4 eV per atom on average, and a compound carries its elements' errors in proportion.", "The states at the Fermi level are averaged over about 0.1 eV.", "A label such as Y1 counts that element's sites, in the structure's order.", "The formation energy is relative to hcp Y (ferromagnetic in r²SCAN, unlike the real metal; the moments lower that metal by about 40 meV per Y atom), fcc Rh, diamond Ge and diamond Si.", "Our list of phases has no other structure of this formula, so none was compared."], "values": {"formation_energy_eV_per_atom": -1.004, "energy_above_hull_meV_per_atom": 89, "cohesive_energy_eV_per_atom": 5.45, "band_gap_eV": 0.0, "states_at_fermi_level_per_eV_per_atom": 0.41, "unenhanced_sommerfeld_coefficient_mJ_per_K2_per_mol_of_atoms": 0.96, "density_g_per_cm3": 6.24, "volume_Å3_per_atom": 20.29, "magnetic_order": "none", "dimensions_of_bonding": 3, "is_polar": false, "nearest_neighbours_Å": {"Si–Si": 2.45, "Rh–Si": 2.46, "Rh–Ge": 2.5, "Y–Ge": 3.0, "Y–Si": 3.0}, "neighbours": {"Y1": "2 Si at 3.00 Å, 5 Ge (2 at 3.01, 2 at 3.21 and 1 at 3.23 Å), 4 Rh (1 at 3.02, 2 at 3.07 and 1 at 3.26 Å) and 4 Y (1 at 3.50, 1 at 3.59 and 2 at 3.73 Å)", "Y2": "1 Ge at 3.00 Å, 5 Si (2 at 3.01, 2 at 3.07 and 1 at 3.11 Å), 2 Rh at 3.05 Å and 6 Y at 3.50 to 3.74 Å", "Rh": "1 Si at 2.46 Å, 3 Ge (2 at 2.50 and 1 at 2.72 Å) and 6 Y at 3.02 to 3.26 Å", "Ge": "3 Rh (2 at 2.50 and 1 at 2.72 Å), 1 Ge at 2.72 Å and 6 Y at 3.00 to 3.23 Å", "Si": "1 Si at 2.45 Å, 1 Rh at 2.46 Å (Si–Si–Rh 113°) and 7 Y at 3.00 to 3.11 Å"}, "shortest_distances_of_other_pairs_Å": {"Rh–Rh": 3.77}, "lowest_mixture_of_other_formulas": [{"formula": "Y4Ge3", "space_group": "I-43d", "share_of_atoms": 0.467, "formation_energy_eV_per_atom": -1.013, "structure_is_by_analogy": true}, {"formula": "YRh2Si2", "space_group": "I4/mmm", "share_of_atoms": 0.333, "formation_energy_eV_per_atom": -1.194, "structure_is_from": "the Materials Project"}, {"formula": "YRhSi", "space_group": "Pnma", "share_of_atoms": 0.2, "formation_energy_eV_per_atom": -1.111, "structure_is_from": "the Materials Project"}], "energy_above_that_mixture_meV_per_atom": 89}, "structure": {"cell": {"a": 10.436, "b": 4.292, "c": 10.202, "beta": 117.36}, "sites": [["Y", "4i", 0.0097, 0, 0.3288], ["Y", "4i", 0.1893, 0, 0.1112], ["Rh", "4i", 0.2758, 0, 0.6623], ["Ge", "4i", 0.3539, 0, 0.4415], ["Si", "4i", 0.489, 0, 0.1146]], "relaxed_in": "r²SCAN", "before_relaxation": {"source": "a calculated one from the Open Quantum Materials Database", "space_group": "C2/m", "cell": {"a": 10.488, "b": 4.296, "c": 10.209, "beta": 117.32}, "sites": [["Y", "4i", 0.0057, 0, 0.3262], ["Y", "4i", 0.1873, 0, 0.1104], ["Rh", "4i", 0.2784, 0, 0.6601], ["Ge", "4i", 0.3546, 0, 0.4411], ["Si", "4i", 0.4864, 0, 0.1142]]}}, "notes_on_the_results": {"notes": ["No lower state came from starting with parallel spins."]}, "run_times": {"relaxation_and_ground_state": ["The learned potential PET-MAD, first guess at the structure, which DFT may not use (10 atoms): 12 s on 4 vCPUs (AMD EPYC).", "r²SCAN single point, 2 runs (10 atoms): 25 s (64 k-points, spin-polarised) and 30 s (192 k-points, light settings) on 4 vCPUs (Intel Xeon).", "r²SCAN single point, 3 runs (10 atoms): from 6 s (192 k-points, spin-polarised, light settings) to 14 s (480 k-points) on 16 vCPUs, summing to 33 s.", "r²SCAN relaxation (10 atoms, 240 k-points, 6 steps): 15 s on 16 vCPUs (AMD EPYC).", "r²SCAN single point with band energies (10 atoms, 240 k-points, bands at 282 k-points): 19 s on 16 vCPUs (Intel Xeon).", "Together these used 22 vCPU-minutes."]}}